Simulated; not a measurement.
{"formula": "ZnSnP2", "space_group": "I-42d", "property": "the optical frequencies, with the atoms that move in each", "method": {"name": "lattice dynamics at Γ, starting from the crystal as relaxed in AM05", "program": "VASP 6.6.1", "run_in": "AM05", "as_run": ["VASP calculated the vibrations at Γ from displacements in AM05, for the relaxed crystal."], "in_general": "The harmonic frequencies at the zone centre of the primitive cell are calculated in the ground state's own method and magnetic order, for a metal or an insulator. They leave out the longitudinal shift, anharmonicity and the rest of the zone, so they can't show that a crystal is stable. Against 15 or more crystals' measurements, r²SCAN's and HSE06's highest frequency was typically 2 or 3% off, more if soft. Our DFT code gives the force constants, or VASP the forces on displaced atoms, from which our own scripts take them. The scripts impose the crystal's symmetry and the acoustic sum rule, and find the modes."}, "notes": ["VASP calculated the vibrations at Γ from displacements in AM05, for the relaxed crystal."], "structure": {"cell": {"a": 5.629, "c": 11.293}, "sites": [["Zn", "4a", 0, 0, 0], ["Sn", "4b", 0, 0, 0.5], ["P", "8d", 0.2265, 0.25, 0.125]], "relaxed_in": "AM05", "starting_structure": "a calculated one from the Materials Project"}, "values": {"lowest_optical_vibration_at_Γ_in_cm⁻¹": 82, "highest_vibration_at_Γ_without_the_longitudinal_shift_in_cm⁻¹": 349}, "notes_on_the_results": {"notes": ["Optical vibrations at Γ in cm⁻¹, each with the element that has the largest share of its kinetic energy: 82 (×2, 49% Sn), 98 (51% Zn), 102 (49% Sn), 112 (×2, 46% Zn), 173 (×2, 67% Zn), 200 (55% Zn), 298 (100% P), 300 (100% P), 312 (×2, 77% P), 315 (73% P), 322 (×2, 81% P), 328 (×2, 85% P), 329 (100% P), 347 (88% P), 349 (88% P). In a polar crystal these are the transverse frequencies.", "Each element's frequency in cm⁻¹, if one of its atoms moved in every primitive cell, all in step, with the other atoms held, as a root mean square over sites and directions: Zn 168, Sn 159 and P 300. The root mean square of all the frequencies at Γ, with the three acoustic ones as zero, is 242 cm⁻¹."]}, "run_times": {"this_calculation": ["VASP, AM05 forces in one displaced cell for Γ phonons, 7 runs (8 atoms, 147 k-points): 60 s to 1.8 min each on 16 vCPUs, summing to 8.9 min."]}}